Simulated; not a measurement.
{"formula": "CdZn3S4", "space_group": "P-43m", "property": "vacancy", "of": {"defect": "S vacancy", "charge": 0}, "method": {"name": "r²SCAN supercell, relaxed in a fixed cell", "program": "dft", "known_error": "In 25 pure metals the vacancy's energy was 0.3 eV from the measured one on average and up to 1.1 eV off, and five vacancies other than O's in compounds with a gap were 0.2 to 1.1 eV too low; no alloy or metallic compound was checked, and of magnetic compounds only two oxides, whose O vacancies were 0.3 and 0.9 eV too high."}, "notes": ["It is in a supercell of 64 atoms that repeats every 11.0 Å.", "In the compound the chemical potential of S is at most its element's, and wherever it is lower, the vacancy costs less by as much.", "Only the neutral defect was calculated, though in a crystal with a gap a charged one may cost less.", "The remaining notes are on the crystal's structure and ground state.", "The gap in r²SCAN is typically 20 to 30% too narrow, by our tests."], "structure": {"cell": {"a": 5.511}, "sites": [["Cd", "1a", 0, 0, 0], ["Zn", "3c", 0, 0.5, 0.5], ["S", "4e", 0.2625, 0.2625, 0.2625]], "relaxed_in": "r²SCAN", "starting_structure": "a calculated one from the Materials Project"}, "values": {"formation_energy_with_its_atom_put_in_its_element_eV": 3.45, "the_same_with_no_atom_moved_eV": 4.32, "element_as": "orthorhombic S₈ (space group Fddd)", "change_of_net_moment_muB": 0.0}, "ground_state": {"method": "r²SCAN", "program": "dft", "energy_above_hull_meV_per_atom": 18, "magnetic_order": "none"}, "notes_on_the_results": {"notes": ["Relaxing moves the nearest atoms: 3 Zn by under 0.01 Å; 1 Cd by 1.00 Å inwards. The distances that shorten by 0.4 Å or more, to under 3.6 Å, are 3 Cd–Zn from 3.90 to 3.10 Å.", "The crystal's gap in r²SCAN is 2.29 eV, and the vacancy leaves no level deep in it, and no free electrons or holes. Its filled levels lie up to about 0.2 eV above the valence band, so any electrons that it frees lie there or lower.", "A learned potential (PET-OMat) gave DFT its first guess, and found no other low minimum by pushing the atoms around this vacancy. From the undistorted crystal, DFT reached the same energy."]}, "run_times": {"this_property": ["The learned potential PET-OMat, relaxations of a supercell with a vacancy (63 atoms, 1 defect position): 31 s on 16 vCPUs (AMD EPYC).", "r²SCAN relaxation in a fixed cell, 3 runs (4 k-points): from 8 s (64 atoms, 4 steps) to 13 s (63 atoms, 4 steps) on 16 vCPUs, summing to 31 s.", "r²SCAN single point, 5 runs (63 atoms): from 8 s to 16 s (both of those: 4 k-points, spin-polarised) on 16 vCPUs, summing to 62 s.", "r²SCAN single point (63 atoms, 4 k-points): 21 s on 4 vCPUs (Intel Xeon).", "r²SCAN single point, 2 runs (8 atoms): 3 s (32 k-points) and 7 s (6×6×6 k-mesh) on 4 vCPUs (Intel Xeon 6975P-C).", "Together these used 35 vCPU-minutes.", "Its runs, timed or not, include those on the perfect crystal, but not any shared ones behind its element's energy."]}}